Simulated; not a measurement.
{"formula": "Sc2Pd5Au", "space_group": "Pbam", "property": "optical response and colour of a metal", "method": {"name": "r²SCAN", "program": "dft", "known_error": "In our tests on 21 metals, its reflectance near 633 nm missed the measured one by 4 percentage points in the median, but by 19 to 28 in copper, TiN and AuAl₂, and in an earlier test by 38 in VN."}, "notes": ["The spectrum is that of independent particles, without local fields or spin–orbit coupling. The free electrons' damping isn't calculated, but taken as 0.1 eV. The transitions between bands are smeared by 0.1 eV, and their lifetimes, which would smooth peaks and dips, are left out.", "A reflectance is a flat surface's at normal incidence, and the colour is that of its mirror reflection in daylight. They and ε are means over polarisations. The film is free-standing and has that mean ε, and the sunlight is AM1.5G. The sphere is far smaller than the wavelength, and a value for a range is a mean over photon energy.", "The lowest plasmon is taken as the first energy at which ε₁ rises through zero with an ε₂ under 2, or under 5 if that zero is sharp. The strongest peak of energy loss can lie far higher. Over 8 eV ε₁ often grazes zero, so the plasmon can be many eV wide, and another zero could have counted. Its energy hasn't been tested against measurement."], "structure": {"cell": {"a": 5.633, "b": 11.26, "c": 4.023}, "sites": [["Sc", "4g", 0.2344, 0.1299, 0], ["Pd", "2b", 0, 0, 0.5], ["Pd", "4g", 0.2427, 0.3759, 0], ["Pd", "4h", 0.0123, 0.7501, 0.5], ["Au", "2d", 0, 0.5, 0.5]], "relaxed_in": "r²SCAN", "starting_structure": "a calculated one from the Alexandria database"}, "values": {"unscreened_plasma_energy_of_free_electrons_eV": 4.01, "least_unscreened_plasma_energy_over_polarisations_eV": 3.84, "polarisation_of_plasmon_and_onset": "none, as they are those of the mean ε", "lowest_plasmon_eV": 9.46, "interband_onset_eV": null, "reflectance_percent": {"450 nm": 70, "550 nm": 62, "633 nm": 58, "650 nm": 57}, "permittivity_at_633_nm": {"ε1": 23, "ε2": 34}, "interband_ε2": {"0.5 eV": 8.3, "0.75 eV": 5.9, "1 eV": 2.8, "1.25 eV": 5.3, "1.5 eV": 16, "2 eV": 35, "3 eV": 14, "5 eV": 7.4}, "colour_CIELAB": {"L*": 83, "a*": -2, "b*": -7, "C*": 7}, "sunlight_absorbed_by_an_opaque_piece_percent": 45, "daylight_through_a_10_nm_film_percent": 9, "width_of_hyperbolic_range_eV": 0.0, "absorption_of_a_small_sphere_in_water_um2_per_um3": {"400 to 700 nm": 8.1, "700 to 1350 nm": 1.9}, "mean_interband_ε2_from_800_to_2500_nm": 6.9}, "ground_state": {"method": "r²SCAN", "program": "dft", "energy_above_hull_meV_per_atom": 0, "magnetic_order": "none"}, "notes_on_the_results": {"notes": ["The free electrons' plasma energy is 4.01 eV (4.1 along a, 4.0 along b and 3.8 along c). The mean ε₁ first rises through zero at 0.84 eV, but with an ε₂ of 6.7 that is too damped to count as a plasmon. The lowest zero that is sharp, or has little loss, is the plasmon at 9.46 eV.", "Up to 8 eV, the mean ε₂ of the transitions between bands has local peaks of 46 at 2.4 eV and 16 at 3.8 eV. It is already over 1 at 0.3 eV, the lowest energy that is looked at, so no onset is given. A clear window, in which it stays under 1 just above the plasmon, is looked for only where the plasmon lies under 5 eV.", "Between 0.5 and 5 eV, a small sphere of it in water absorbs with its most prominent peak at 0.82 eV, where its cross-section for each volume is 11 μm² per μm³ and ε is −1.5 + 6.5i for the polarisation that absorbs most. By 5 eV that cross-section has risen further, to 71. The sphere's plasmon needs ε₁ near −3.5 and a small ε₂.", "From 3.50 eV to 3.76 eV, ε₁ is negative for one polarisation and positive for another. But to count as hyperbolic it has to be larger in size than ε₂ in both, and no such range is 0.05 eV wide. Within that stretch it comes nearest at 3.71 eV, where ε is −0.51 + 16i along a, −1.3 + 15i along b and 1.2 + 15i along c."]}, "run_times": {"this_property": ["r²SCAN single point with independent-particle optics (16 atoms, 240 k-points, 120-point k-mesh for the optics, 279 bands, k·p interpolation between the k-points): 5.3 min on 4 vCPUs (AMD EPYC)."]}}